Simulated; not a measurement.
{"formula": "BP", "space_group": "F-43m", "property": "a dopant's or impurity's charge states, levels and formation energy", "of": {"defect": "K on B's site"}, "series": ["Guests on B's site in BP (F-43m)", "K on B's site in different crystals"], "results": {"r²SCAN": {"method": {"name": "r²SCAN supercell at one k-point, searched from several starting structures in PBEsol, with more supplied afterwards, corrected for its size, and set against HSE06's band edges, with the energies of the states that are stable or nearly so from a larger supercell of 128 atoms at four k-points", "program": "VASP 6.6.1 for the supercells and the alignment of the band edges, and our DFT code for the host's permittivities, gap in HSE06 and competing phases, with our own scripts for the search, the relaxations and the size correction", "known_error": "As it's run here, against 16 measured levels of s and p elements on a site (12 in Si or Ge), this method was 0.09 eV off on average, or 7% of the gap (34% at worst), where guessing mid-gap is 31% off. That passed our mark. It gave no value for 2 more. The tests of the method as it's run here weren't blind: the calculation, and our rules for which values count, were refined after results on those cases had been seen, though nothing was fitted to them. Formation energies were checked only for 8 interstitial 3d metals in Si, and were 0.43 eV (16%) from measured ones on average, and mostly too low.", "formation_energies": "They are VASP's, all lowered by 0.01 eV, which is our DFT code's difference from it on single points at a charge of 0, each with its own elements. That is because VASP's PAW files here are lighter."}, "values": {"host_band_gap_in_HSE06_eV": 1.96, "stable_charges": [1, 0, -1, -2], "transition_levels": [{"charges": "+1/0", "above_valence_band_eV": 0.83, "below_conduction_band_eV": 1.13}, {"charges": "0/-1", "above_valence_band_eV": 1.17, "below_conduction_band_eV": 0.79}, {"charges": "-1/-2", "above_valence_band_eV": 1.76, "below_conduction_band_eV": 0.2}], "formation_energy_with_fermi_level_at_valence_band_top_eV": {"+3": 8.98, "+2": 8.69, "+1": 8.63, "0": 9.46, "-1": 10.63, "-2": 12.39}, "formation_energy_with_fermi_level_in_mid_gap_eV": 9.46, "growth_for_these_energies": {"favours_the_defect": "most", "chemical_potentials_from_elements_at_0_K_eV": {"K": -0.59, "B": -0.41}, "in_equilibrium_with": ["solid K₃BP₂ from the Materials Project", "solid K₂P₃ from the Materials Project"]}, "unpaired_electrons": {"+1": 1, "0": 0, "-1": 1, "-2": 0}, "capture_of_a_carrier": {"check_of_the_relaxation_energy": {"method": "r²SCAN in VASP, on its own structures, corrected for each cell's size", "in_the_first_supercell_at_one_k_point_eV": 0.44, "in_128_atoms_with_four_k_points_eV": 0.01, "note": "If the defect's level is nearly degenerate, those four can hide a real Jahn–Teller distortion, and that cell's value may itself be too low."}, "doubt": "In r²SCAN a larger supercell with four k-points makes the relaxation energy 98% lower. If the defect's level is nearly degenerate, those four can hide a real Jahn–Teller distortion, and that cell's value may itself be too low. Neither cell's value is known to be right. This capture's own is the first cell's, so it and the distance, Huang–Rhys factor, barrier and emission that go with it can't be trusted. The zero-phonon line doesn't depend on it.", "charge_before": 1, "captures": "electron", "zero_phonon_line_eV": 1.13, "relaxation_energy_eV": 0.44, "mean_phonon_energy_meV": null, "huang_rhys_factor": null, "classical_barrier_to_nonradiative_capture_eV": null, "emission_peak_if_radiative_eV": null, "emission_width_at_300_K_eV": null}}, "bader_charges": {"method": "Bader's partition of r²SCAN's density in our DFT code, on VASP's structures and spins, in units of e. They are usually much smaller than formal charges.", "by_the_cell's_charge": {"+1": {"guest": 0.63, "atom_that_it_replaces": 0.68, "nearest_neighbours": [{"element": "B", "count": 3, "mean_charge": 0.64, "in_the_perfect_crystal": 0.68}, {"element": "P", "count": 4, "mean_charge": -0.86, "in_the_perfect_crystal": -0.68}]}, "0": {"guest": 0.58, "atom_that_it_replaces": 0.68, "nearest_neighbours": [{"element": "B", "count": 4, "mean_charge": 0.6, "in_the_perfect_crystal": 0.68}, {"element": "P", "count": 4, "mean_charge": -0.78, "in_the_perfect_crystal": -0.68}]}, "−1": {"guest": 0.58, "atom_that_it_replaces": 0.68, "nearest_neighbours": [{"element": "B", "count": 4, "mean_charge": 0.59, "in_the_perfect_crystal": 0.68}, {"element": "P", "count": 6, "mean_charge": -0.74, "in_the_perfect_crystal": -0.68}]}, "−2": {"guest": 0.59, "atom_that_it_replaces": 0.68, "nearest_neighbours": [{"element": "B", "count": 4, "mean_charge": 0.56, "in_the_perfect_crystal": 0.68}, {"element": "P", "count": 6, "mean_charge": -0.74, "in_the_perfect_crystal": -0.68}]}}}, "second_code": {"method": "Our DFT code repeated the stable states in r²SCAN as single points on VASP's structures and spins, with its own PAW files and its own energies of the elements. It then searched each for a lower electronic state, with the spin free and the atoms held. The structures, the band edges, any change in a larger supercell and any hydrogen-like estimate are taken from the first calculation, so those aren't checked.", "levels_above_valence_band": {"(+1/0)": {"VASP_eV": 0.83, "dft_eV": 0.82, "difference_as_percent_of_the_gap": -0.5}, "(0/−1)": {"VASP_eV": 1.17, "dft_eV": 1.17, "difference_as_percent_of_the_gap": -0.2}, "(−1/−2)": {"VASP_eV": 1.76, "dft_eV": 1.72, "difference_as_percent_of_the_gap": -1.9}}, "formation_energy_from_the_elements_in_mid_gap": {"VASP_eV": 9.29, "dft_eV": 9.28, "difference_as_percent": -0.2}, "search_by_charge": {"+1": "It found no state more than 0.05 eV lower.", "0": "It found no state more than 0.05 eV lower.", "−1": "It found no state more than 0.05 eV lower.", "−2": "It found no state more than 0.05 eV lower."}}, "g0w0": {"method": "Our DFT code ran G₀W₀ from r²SCAN, without spin–orbit coupling, on the host's own cell, with a k-mesh of 5×5×5, and on the defect's closed shells, with the supercell's 54 sites and one k-point. A closed shell's quasiparticle gives the level with the atoms held, and our own code corrects that for the cell's size, taking its charge as a point. VASP's energy of the relaxation that follows is added where an electron leaves, and subtracted where one arrives. A level that takes several electrons at once is the mean of its steps. These levels weren't converged in the cell's size or checked against measurements, and a d or f level can depend strongly on the functional from which G₀W₀ starts.", "host's_gap_eV": 2.15, "levels": {"(+1/0)": {"r²SCAN's_level_as_percent_of_HSE06's_gap": 42, "G₀W₀'s_level_above_its_valence_band_eV": 0.8, "as_percent_of_its_gap": 37, "steps": [{"from_charge": 0, "to_charge": 1, "G₀W₀'s_level_with_the_atoms_held_eV": 0.52, "r²SCAN's_relaxation_energy_eV": -0.01, "change_in_a_larger_supercell_eV": 0.3}]}, "(0/−1)": {"r²SCAN's_level_as_percent_of_HSE06's_gap": 60, "G₀W₀'s_level_above_its_valence_band_eV": 1.35, "as_percent_of_its_gap": 63, "steps": [{"from_charge": 0, "to_charge": -1, "G₀W₀'s_level_with_the_atoms_held_eV": 1.9, "r²SCAN's_relaxation_energy_eV": 0.2, "change_in_a_larger_supercell_eV": -0.35}]}, "(−1/−2)": {"r²SCAN's_level_as_percent_of_HSE06's_gap": 90, "G₀W₀'s_level_above_its_valence_band_eV": 1.95, "as_percent_of_its_gap": 91, "steps": [{"from_charge": -2, "to_charge": -1, "G₀W₀'s_level_with_the_atoms_held_eV": 2.1, "r²SCAN's_relaxation_energy_eV": 0.2, "change_in_a_larger_supercell_eV": -0.36}]}}}}, "HSE06": {"method": {"name": "HSE06 supercell at one k-point, with the atoms relaxed from where r²SCAN left them after a search in PBEsol, and also from where the other hybrid did, and from the structures that were supplied afterwards, and corrected for its size, with r²SCAN's changes of energy in a larger supercell of 128 atoms at four k-points", "program": "Our DFT code, after the semilocal runs in VASP 6.6.1, with our own scripts for the search, the relaxations and the size correction", "known_error": "As it's run here, against 18 measured levels of s and p elements on a site (13 in Si or Ge), this method was 0.08 eV off on average, or 9% of the gap (36% at worst), and mostly too high, where guessing mid-gap is 32% off. That passed our mark. The tests of the method as it's run here weren't blind: the calculation, and our rules for which values count, were refined after results on those cases had been seen, though nothing was fitted to them."}, "values": {"host_band_gap_eV": 1.96, "stable_charges": [1, 0, -1, -2], "transition_levels": [{"charges": "+1/0", "above_valence_band_eV": 0.67, "below_conduction_band_eV": 1.29}, {"charges": "0/-1", "above_valence_band_eV": 1.13, "below_conduction_band_eV": 0.83}, {"charges": "-1/-2", "above_valence_band_eV": 1.65, "below_conduction_band_eV": 0.31}], "capture_of_a_carrier": {"check_of_the_relaxation_energy": {"method": "r²SCAN in VASP, on its own structures, corrected for each cell's size", "in_the_first_supercell_at_one_k_point_eV": 0.24, "in_128_atoms_with_four_k_points_eV": 0.07, "note": "If the defect's level is nearly degenerate, those four can hide a real Jahn–Teller distortion, and that cell's value may itself be too low."}, "doubt": "In r²SCAN a larger supercell with four k-points makes the relaxation energy 71% lower. If the defect's level is nearly degenerate, those four can hide a real Jahn–Teller distortion, and that cell's value may itself be too low. Neither cell's value is known to be right. This capture's own is the first cell's, so it and the distance, Huang–Rhys factor, barrier and emission that go with it can't be trusted. The zero-phonon line doesn't depend on it.", "charge_before": -1, "captures": "hole", "zero_phonon_line_eV": 1.13, "relaxation_energy_eV": 0.24, "mean_phonon_energy_meV": 53, "huang_rhys_factor": null, "classical_barrier_to_nonradiative_capture_eV": null, "emission_peak_if_radiative_eV": null, "emission_width_at_300_K_eV": null}}}, "DD-RSH-CAM": {"method": {"name": "DD-RSH-CAM supercell at one k-point, with the atoms relaxed from where r²SCAN left them after a search in PBEsol, and also from where the other hybrid did, and from the structures that were supplied afterwards, and corrected for its size, with r²SCAN's changes of energy in a larger supercell of 128 atoms at four k-points", "program": "Our DFT code, after the semilocal runs in VASP 6.6.1, with our own scripts for the search, the relaxations and the size correction", "known_error": "As it's run here, against 16 measured levels of s and p elements on a site (13 in Si or Ge), this method was 0.10 eV off on average, or 10% of the gap (42% at worst), and mostly too high, where guessing mid-gap is 31% off. That passed our mark. It gave no value for 2 more. The tests of the method as it's run here weren't blind: the calculation, and our rules for which values count, were refined after results on those cases had been seen, though nothing was fitted to them."}, "values": {"host_band_gap_eV": 1.95, "stable_charges": [1, 0, -1, -2], "transition_levels": [{"charges": "+1/0", "above_valence_band_eV": 0.74, "below_conduction_band_eV": 1.21}, {"charges": "0/-1", "above_valence_band_eV": 1.14, "below_conduction_band_eV": 0.81}, {"charges": "-1/-2", "above_valence_band_eV": 1.65, "below_conduction_band_eV": 0.3}], "capture_of_a_carrier": {"check_of_the_relaxation_energy": {"method": "r²SCAN in VASP, on its own structures, corrected for each cell's size", "in_the_first_supercell_at_one_k_point_eV": 0.24, "in_128_atoms_with_four_k_points_eV": 0.07, "note": "If the defect's level is nearly degenerate, those four can hide a real Jahn–Teller distortion, and that cell's value may itself be too low."}, "doubt": "In r²SCAN a larger supercell with four k-points makes the relaxation energy 71% lower. If the defect's level is nearly degenerate, those four can hide a real Jahn–Teller distortion, and that cell's value may itself be too low. Neither cell's value is known to be right. This capture's own is the first cell's, so it and the distance, Huang–Rhys factor, barrier and emission that go with it can't be trusted. The zero-phonon line doesn't depend on it.", "charge_before": -1, "captures": "hole", "zero_phonon_line_eV": 1.14, "relaxation_energy_eV": 0.24, "mean_phonon_energy_meV": 53, "huang_rhys_factor": null, "classical_barrier_to_nonradiative_capture_eV": null, "emission_peak_if_radiative_eV": null, "emission_width_at_300_K_eV": null}}}}, "agreement": "The functionals r²SCAN, HSE06 and DD-RSH-CAM agree that this defect can turn positive (a donor level) or negative (an acceptor level), and that it is stable at a charge of +1, 0, −1 and −2. A level counts here however deep it is, and needn't dope the crystal. Of the levels that can be compared, (+1/0) differs most: r²SCAN, HSE06 and DD-RSH-CAM put it 42%, 34% and 38% of the way up their gaps, and differ by 8% of the gap. These results aren't independent: they share the structures that were supplied, the hybrids otherwise start from r²SCAN's structures and spins, or from each other's, and try no other charge, and r²SCAN takes HSE06's band edges.", "formation_energy_from_the_elements_in_mid_gap": {"about": "The guest comes from its element at 0 K, and any atom that it replaces returns to its own, so no compound limits their chemical potentials. The Fermi level is in the middle of HSE06's gap, and each method has its own lowest charge there. The elements have r²SCAN's structures and magnetic orders in each method, but for weak moments and moves worth under 0.05 eV, and any change that r²SCAN found in a larger supercell is added in each, unless the notes on HSE06 say otherwise. Unless it's noted otherwise, the r²SCAN and rev-vdW-DF2 values are VASP's, shifted by our DFT code's difference from it on single points in r²SCAN. The HSE06 value comes from the same code and supercells as its levels, with no dispersion forces. The rev-vdW-DF2 value comes from single points in VASP on r²SCAN's structures and spins, at each charge within 0.5 eV of the lowest in r²SCAN. HSE06's and rev-vdW-DF2's formation energies haven't been checked against measurements.", "r²SCAN": {"program": "VASP, shifted towards our DFT code", "charge": 0, "energy_eV": 9.28}, "HSE06": {"program": "our DFT code", "charge": 0, "energy_eV": 9.54, "by_charge_with_fermi_level_at_valence_band_top_eV": {"+1": 8.87, "0": 9.54, "−1": 10.67, "−2": 12.32}}, "rev-vdW-DF2": {"program": "VASP, shifted towards our DFT code", "charge": 0, "energy_eV": 8.71}, "agreement": {"on_the_sign": "they agree", "spread_eV": 0.83, "spread_as_percent_of_the_mean_size": 9}}, "explaining_quantities": {"about": "These are for the first supercell, and the charges that came out stable, except those whose energy is only an estimate. Each functional relaxes from the last one's structure, and stops once it's predicted to gain under 8 meV more (16 in r²SCAN, after its first step), so distances may be a few hundredths of an Å off its own minimum, or still the last one's. One k-point can split bonds that should be equal, by as much as 6% for a soft centre in a narrow gap, and so a splitting of that size doesn't show a real distortion. A guest's move off its site may be false too. Orbitals are Kohn–Sham ones at the supercell's one k-point, which misses the band edges, and count from that functional's own valence-band top with no correction for the cell's charge, so they aren't transition levels. The nearest atoms needn't all be bonded.", "host_band_edges_on_r²SCAN's_structure_with_the_mean_potentials_aligned": {"r²SCAN": {"valence_band_top_eV": 0.0, "conduction_band_bottom_eV": 1.44}, "HSE06": {"valence_band_top_eV": -0.38, "conduction_band_bottom_eV": 1.58}}, "host_static_permittivity_in_r²SCAN_principal_values": [8.8, 8.8, 8.8], "r²SCAN": {"moments_and_shares": "within VASP's atomic spheres", "nearest_atoms_of_the_replaced_atom_Å": {"P": [1.96, 1.96, 1.97, 1.97]}, "by_charge": {"+1": {"no_atom_moved_in_this_functional": true, "nearest_atoms_Å": {"P": [2.45, 2.46, 2.58, 2.7, 3.04], "B": [2.68, 2.69, 2.8]}, "guest_off_its_site_Å": 0.74, "largest_move_of_a_host_atom_Å": 0.69, "the_cell's_moment_μB": 1, "moment_on_the_guest_μB": 0.05, "highest_filled_orbital": {"eV": 0.24, "percent_on_the_guest": 10}, "lowest_empty_orbital": {"eV": 0.83, "percent_on_the_guest": 11}}, "0": {"nearest_atoms_Å": {"P": [2.36, 2.36, 2.65, 2.65, 2.92, 2.92], "B": [2.73, 2.73, 2.73, 2.74]}, "guest_off_its_site_Å": 0.89, "largest_move_of_a_host_atom_Å": 0.76, "the_cell's_moment_μB": 0, "highest_filled_orbital": {"eV": 0.41, "percent_on_the_guest": 11}, "lowest_empty_orbital": {"eV": 1.18, "percent_on_the_guest": 5}}, "-1": {"no_atom_moved_in_this_functional": true, "nearest_atoms_Å": {"P": [2.42, 2.42, 2.64, 2.65, 2.93, 2.95], "B": [2.72, 2.73, 2.74, 2.74]}, "guest_off_its_site_Å": 0.9, "largest_move_of_a_host_atom_Å": 0.84, "the_cell's_moment_μB": 1, "moment_on_the_guest_μB": 0.01, "highest_filled_orbital": {"eV": 0.72, "percent_on_the_guest": 4}, "lowest_empty_orbital": {"eV": 1.37, "percent_on_the_guest": 5}}, "-2": {"no_atom_moved_in_this_functional": true, "nearest_atoms_Å": {"P": [2.48, 2.48, 2.64, 2.65, 2.96, 2.97], "B": [2.73, 2.73, 2.74, 2.74]}, "guest_off_its_site_Å": 0.89, "largest_move_of_a_host_atom_Å": 0.91, "the_cell's_moment_μB": 0, "highest_filled_orbital": {"eV": 0.96, "percent_on_the_guest": 4}, "lowest_empty_orbital": {"eV": 2.1, "percent_on_the_guest": 1}}}}, "HSE06": {"moments_and_shares": "Hirshfeld's and Voronoi's, in our DFT code", "nearest_atoms_of_the_replaced_atom_Å": {"P": [1.96, 1.96, 1.97, 1.97]}, "by_charge": {"+1": {"nearest_atoms_Å": {"P": [2.38, 2.38, 2.69, 2.69, 2.89, 2.96], "B": [2.7, 2.7, 2.77, 2.77]}, "guest_off_its_site_Å": 0.9, "largest_move_of_a_host_atom_Å": 0.78, "the_cell's_moment_μB": 1, "moment_on_the_guest_μB": 0.07, "highest_filled_orbital": {"eV": 0.07, "percent_on_the_guest": 6}, "lowest_empty_orbital": {"eV": 0.99, "percent_on_the_guest": 6}}, "0": {"no_atom_moved_in_this_functional": true, "nearest_atoms_Å": {"P": [2.36, 2.36, 2.65, 2.65, 2.92, 2.92], "B": [2.73, 2.73, 2.73, 2.74]}, "guest_off_its_site_Å": 0.89, "largest_move_of_a_host_atom_Å": 0.76, "the_cell's_moment_μB": 0, "highest_filled_orbital": {"eV": 0.44, "percent_on_the_guest": 6}, "lowest_empty_orbital": {"eV": 1.73, "percent_on_the_guest": 2}}, "-1": {"nearest_atoms_Å": {"P": [2.42, 2.42, 2.65, 2.65, 2.95, 2.95], "B": [2.73, 2.74, 2.74, 2.74]}, "guest_off_its_site_Å": 0.89, "largest_move_of_a_host_atom_Å": 0.83, "the_cell's_moment_μB": 1, "moment_on_the_guest_μB": 0.02, "highest_filled_orbital": {"eV": 0.85, "percent_on_the_guest": 2}, "lowest_empty_orbital": {"eV": 1.86, "percent_on_the_guest": 2}}, "-2": {"nearest_atoms_Å": {"P": [2.48, 2.48, 2.65, 2.65, 2.98, 2.99], "B": [2.74, 2.74, 2.74, 2.75]}, "guest_off_its_site_Å": 0.88, "largest_move_of_a_host_atom_Å": 0.91, "the_cell's_moment_μB": 0, "highest_filled_orbital": {"eV": 1.03, "percent_on_the_guest": 2}, "lowest_empty_orbital": {"eV": 2.65, "percent_on_the_guest": 0}}}}, "DD-RSH-CAM": {"moments_and_shares": "Hirshfeld's and Voronoi's, in our DFT code", "nearest_atoms_of_the_replaced_atom_Å": {"P": [1.96, 1.96, 1.97, 1.97]}, "by_charge": {"+1": {"nearest_atoms_Å": {"P": [2.45, 2.46, 2.58, 2.7, 3.03], "B": [2.69, 2.69, 2.81]}, "guest_off_its_site_Å": 0.74, "largest_move_of_a_host_atom_Å": 0.69, "the_cell's_moment_μB": 1, "moment_on_the_guest_μB": 0.05, "highest_filled_orbital": {"eV": 0.29, "percent_on_the_guest": 5}, "lowest_empty_orbital": {"eV": 1.35, "percent_on_the_guest": 5}}, "0": {"nearest_atoms_Å": {"P": [2.36, 2.37, 2.65, 2.65, 2.9, 2.9], "B": [2.72, 2.73, 2.73, 2.73]}, "guest_off_its_site_Å": 0.91, "largest_move_of_a_host_atom_Å": 0.77, "the_cell's_moment_μB": 0, "highest_filled_orbital": {"eV": 0.41, "percent_on_the_guest": 6}, "lowest_empty_orbital": {"eV": 1.78, "percent_on_the_guest": 2}}, "-1": {"no_atom_moved_in_this_functional": true, "nearest_atoms_Å": {"P": [2.42, 2.42, 2.64, 2.65, 2.93, 2.95], "B": [2.72, 2.73, 2.74, 2.74]}, "guest_off_its_site_Å": 0.9, "largest_move_of_a_host_atom_Å": 0.84, "the_cell's_moment_μB": 1, "moment_on_the_guest_μB": 0.02, "highest_filled_orbital": {"eV": 0.81, "percent_on_the_guest": 2}, "lowest_empty_orbital": {"eV": 1.9, "percent_on_the_guest": 2}}, "-2": {"no_atom_moved_in_this_functional": true, "nearest_atoms_Å": {"P": [2.48, 2.48, 2.64, 2.65, 2.96, 2.97], "B": [2.73, 2.73, 2.74, 2.74]}, "guest_off_its_site_Å": 0.89, "largest_move_of_a_host_atom_Å": 0.91, "the_cell's_moment_μB": 0, "highest_filled_orbital": {"eV": 0.99, "percent_on_the_guest": 2}, "lowest_empty_orbital": {"eV": 2.64, "percent_on_the_guest": 0}}}}}, "structure": {"host": {"relaxed_in": "r²SCAN", "relaxed_by": "our DFT code", "cell": {"a": 4.536}, "sites": [["B", "4a", 0, 0, 0], ["P", "4c", 0.25, 0.25, 0.25]], "starting_structure": "a measured one from the Crystallography Open Database"}, "defect_in_r²SCAN": {"supercell_vectors_Å": [[-6.804, 0.0, 6.804], [0.0, 6.804, 6.804], [-6.804, 6.804, 0.0]], "the_16_nearest_atoms_from_the_guest_by_charge_Å": {"+1": [["P", -1.95, -1.16, 0.93], ["P", 1.17, 1.95, 0.93], ["P", 1.11, -1.1, -2.05], ["B", 1.96, 0.4, 1.79], ["B", -0.4, -1.96, 1.79], ["P", -1.5, 1.5, -1.68], ["B", 1.94, -1.94, -0.53], ["P", 0.75, -0.74, 2.85], ["P", 0.75, -3.04, 0.59], ["P", 3.04, -0.75, 0.59], ["B", -0.39, 2.66, 1.75], ["B", -2.66, 0.39, 1.75], ["B", -2.67, -1.92, -0.6], ["B", 1.93, 2.67, -0.61], ["B", -0.42, -1.91, -2.81], ["B", 1.91, 0.43, -2.81]], "0": [["P", 1.63, 1.62, 0.53], ["P", -1.62, -1.63, 0.53], ["P", -1.15, 1.15, -2.09], ["P", 1.16, -1.16, -2.09], ["B", -2.34, -0.05, 1.41], ["B", 0.05, 2.34, 1.41], ["B", 2.35, 0.03, 1.41], ["B", -0.04, -2.35, 1.4], ["P", -1.11, 1.11, 2.46], ["P", 1.12, -1.12, 2.46], ["B", -2.25, 2.24, -0.92], ["B", 2.26, -2.26, -0.92], ["B", 2.31, 2.3, -1.03], ["B", -2.31, -2.31, -1.03], ["P", -1.11, 3.39, 0.21], ["P", -3.39, 1.11, 0.21]], "-1": [["P", -1.64, -1.67, 0.63], ["P", 1.66, 1.65, 0.63], ["P", -1.14, 1.13, -2.1], ["P", 1.16, -1.15, -2.09], ["B", -2.32, -0.02, 1.42], ["B", 0.02, 2.33, 1.42], ["B", 2.34, 0.0, 1.42], ["B", 0.0, -2.34, 1.42], ["P", -1.11, 1.11, 2.48], ["P", 1.13, -1.13, 2.48], ["B", -2.24, 2.24, -0.93], ["B", 2.26, -2.26, -0.93], ["B", 2.3, 2.28, -1.01], ["B", -2.28, -2.3, -1.01], ["P", -3.38, 1.11, 0.22], ["P", -1.11, 3.38, 0.22]], "-2": [["P", 1.69, 1.67, 0.71], ["P", -1.67, -1.7, 0.71], ["P", -1.14, 1.14, -2.09], ["P", 1.16, -1.16, -2.08], ["B", -2.31, -0.01, 1.44], ["B", 0.0, 2.32, 1.44], ["B", 2.33, -0.02, 1.44], ["B", 0.01, -2.34, 1.44], ["P", -1.12, 1.12, 2.5], ["P", 1.14, -1.14, 2.5], ["B", -2.24, 2.24, -0.93], ["B", 2.26, -2.27, -0.93], ["B", 2.28, 2.27, -0.98], ["B", -2.27, -2.3, -0.98], ["P", -1.11, 3.37, 0.23], ["P", -3.38, 1.11, 0.23]]}}}, "notes": {"on all the methods": ["Charges from +4 to −2 were calculated, in a supercell of 54 atoms whose images lie 9.6 Å apart. There, at one mean-value k-point, away from Γ, VASP relaxed 83 defect structures with PBEsol, and then, with r²SCAN, the best at each charge that the defect held. A relaxation stops, often at its first step in the second functional, once it is predicted to gain under 4 meV more in the first or 8 meV in the second (16 after its first step), and that gain is counted. One that runs out of steps may have up to 50 meV left. The size correction (after Kumagai and Oba) uses a static permittivity of 8.8. Of the structures in PBEsol, 48 began from random distortions, at charges of +3, +2, +1, 0, −1 and −2. Where PBEsol left other forms near the best there, the lowest few were relaxed in r²SCAN too. Last, seven in PBEsol began from the best structure of a nearby charge. That stage found no clearly lower state that is counted. Since the first supercell's size can decide between close structures, four more of them, at charges of +2, +1 and 0, were relaxed in r²SCAN in a larger one too. For the charge +1 such a structure lies 0.12 eV (6% of HSE06's gap) below the earlier choice there, and 0.10 eV above it in the first supercell. It takes that one's place in both cells. Of those, one gave no usable comparison. Unless it was supplied later, a structure that was replaced didn't go on to the hybrids, in which it could be the lower. After all that, one more structure was supplied, since other runs of ours suggested a lower state or a further stable charge. At +1 there was one that we had relaxed from a starting structure with opposed moments. That one was relaxed in r²SCAN in the first supercell and, if it was sound there, in the larger one, which decides. At +1 it gave no clearly lower state that is counted in r²SCAN.", "This K has no valence electron left to give once the defect's charge is −2, so at 0 the further holes are on the host's atoms.", "At a charge of 0 the larger supercell changed the energy by far more than is usual, so the two cells may have relaxed to different structures, and the energies and levels there are less sure. The capture's numbers may then be far off, since its energy includes that change, and its relaxation is the first cell's.", "Only the nearest neighbours are listed, so longer bonds may be left out.", "Every value leaves out spin–orbit coupling, which in r²SCAN hardly changes the host's gap.", "The host was relaxed with its symmetry kept. On a coarser k-mesh that both codes took, VASP's gap with the supercell's PAW files differs from our DFT code's in HSE06 by −0.009 eV (−0.5%), and in DD-RSH-CAM by +0.012 eV (+0.6%).", "DD-RSH-CAM's share of exact exchange comes from the electronic permittivity in r²SCAN, and wasn't made self-consistent. Fitted to the screening in the random-phase approximation on r²SCAN's bands, its inverse range is 1.42 Å⁻¹.", "The search can still miss a lower structure. In 91 settled defects of a random sample, twelve further random starting structures at each charge that they held lowered the least energy at some Fermi level by over 0.1 eV in 11, in r²SCAN's first supercell. The median of those falls was 0.4 eV (17% of the gap), and the largest 1.9 eV. Counting unstable charges too, 27 of 424 states fell by over 0.1 eV. This record's values include no such further random structures.", "To scale any error here, 0.1 eV is 5.1% of this crystal's gap in HSE06. The tests and other runs of ours that the methods' notes cite mostly used earlier builds of the programs."], "on r²SCAN": ["Aligned by the mean electrostatic potential, HSE06's valence-band top lies 0.38 eV below r²SCAN's, and its conduction-band bottom 0.14 eV above r²SCAN's, whose gap is 1.44 eV with the supercell's settings. Unless it is said below, a deep level stays put while those edges move, so its depth changes by that edge's shift.", "With r²SCAN, VASP also relaxed the states that are stable or nearly so in a larger supercell, of 128 atoms whose images lie 12.8 Å apart, and corrected them likewise. That changed their energies by +0.54 eV at +2, +0.37 eV at +1, +0.67 eV at 0, +0.32 eV at −1 and −0.04 eV at −2. In that cell they and the perfect crystal were last relaxed with four k-points in place of one, which by itself changed their energies by up to 0.22 eV. One more state was run in that cell, but at a charge of +3, a carrier that was held in the first cell didn't stay localised there by our test, which can be too strict, so its energy is less sure. The results include those changes, while the structures and the relaxation that follows a capture are the first cell's. Any other charge takes the change of the nearest one that was repeated, or of that one's earlier structure where the larger cell chose another. Counting from the valence-band top, and with the structures that the larger cell chose, the first cell alone gave (+2/+1) at 0.11 eV; (+1/0) at 0.53 eV; (0/−1) at 1.52 eV. A still larger cell might move (+1/0), (0/−1), (−1/−2) and the formation energy by up to as much again, either way.", "At a charge of −2, it has 6 P at 2.48 to 2.97 Å and 4 B at 2.73 Å, where B had 4 P at 1.96 Å, and lies 0.9 Å off the site, and 2 P atoms have moved 0.9 Å away from the defect's site, and two P have formed a bond of 2.49 Å. At a charge of −1, with one unpaired electron and 67% of the atoms' spin on two P and two B, it has 6 P at 2.42 to 2.95 Å and 4 B at 2.73 Å, where B had 4 P at 1.96 Å, and lies 0.9 Å off the site, and 2 P atoms have moved 0.8 Å away from the defect's site, and two P have formed a bond of 2.50 Å. At a charge of 0, it has 4 P at 2.36 to 2.65 Å and 4 B at 2.73 Å, where B had 4 P at 1.96 Å, and lies 0.9 Å off the site, and 2 P atoms have moved 0.8 Å away from the defect's site, and two P have formed a bond of 2.52 Å. At a charge of +1, with one unpaired electron and 41% of the atoms' spin on one P, it has 4 P at 2.45 to 2.70 Å and 3 B at 2.68 to 2.80 Å, where B had 4 P at 1.96 Å, and lies 0.7 Å off the site.", "At a charge of +1 the defect can capture an electron from the conduction-band bottom, which frees 1.13 eV. The atoms then move, by 5.0 amu^½ Å in mass-weighted distance, and give 0.44 eV to phonons. Any error in HSE06's gap passes into these energies. So this capture's relaxation probably includes a step from one well to another, which one pair of parabolas doesn't describe, and no phonon energy, Huang–Rhys factor, barrier or width is given. In our tests of an earlier version of this method in GaN, emission peaks were 0.15 to 0.9 eV too low, or 4 to 26% of its gap. In r²SCAN a larger supercell with four k-points makes the relaxation energy 98% lower. If the defect's level is nearly degenerate, those four can hide a real Jahn–Teller distortion, and that cell's value may itself be too low. Neither cell's value is known to be right. This capture's own is the first cell's, so it and the distance, Huang–Rhys factor, barrier and emission that go with it can't be trusted. The zero-phonon line doesn't depend on it.", "That near the conduction-band bottom, and at so high a charge, (−1/−2) may not lie in the gap at all, given the error of the correction for the cell's size.", "With the Fermi level at the valence-band top, the formation energy is 9.99 eV at a charge of +4. By these runs that charge is never stable, and in a larger cell the defect may not keep it.", "The supercell's shape and volume were held, and the strain around this K reaches its images, so the formation energies may be too high or too low.", "The size correction reaches 2.2 eV in the first supercell, so the energy at a charge of +3 is less sure.", "The chemical potentials rest on energies at 0 K in r²SCAN, by our DFT code, of the elements, the host and any competing phases, each relaxed within its symmetry and searched for lower magnetic states in small cells. Those phases were picked from lists of known and predicted crystals by earlier calculations and learned potentials' estimates, so one may have been missed. Unmeasured cells that seem to be only the host with a little of the guest weren't counted."], "on HSE06": ["Our DFT code then relaxed the perfect cell and twelve of the defect's structures in HSE06, on the same lattice. The perfect cell's atoms hardly moved. The valence-band top is the perfect cell's highest level, moved by HSE06's step from its k-point to the true top, and the gap of 2.0 eV is HSE06's by our DFT code.", "At each structure's end our DFT code searched for a lower electronic state, with the net spin free. The atoms were held in that search, so it can miss a state that is lower only once they have moved. For the states that count it found none more than 0.03 eV lower.", "At a charge of +1 the defect was also relaxed from the structure and spin that it has in DD-RSH-CAM, which gave no clearly lower state that it holds tightly. Last, this hybrid relaxed the defect straight from each supplied structure. At +1 that gave no clearly lower state that is counted.", "With r²SCAN, VASP also relaxed the states that are stable or nearly so in a larger supercell, of 128 atoms whose images lie 12.8 Å apart, and corrected them likewise. That changed their energies by +0.54 eV at +2, +0.37 eV at +1, +0.67 eV at 0, +0.32 eV at −1 and −0.04 eV at −2. In that cell they and the perfect crystal were last relaxed with four k-points in place of one, which by itself changed their energies by up to 0.22 eV. One more state was run in that cell, but at a charge of +3, a carrier that was held in the first cell didn't stay localised there by our test, which can be too strict, so its energy is less sure. HSE06 wasn't run in that cell, and its energies at those charges are given the same changes. A still larger cell might move a level by up to as much again, either way. Any other charge takes the change of the nearest one that was repeated, or of that one's earlier structure where the larger cell chose another. But the hybrid's state takes +0.49 eV at +1 instead, which is r²SCAN's change for another of its structures or spins.", "As the Fermi level rises through the gap, the defect's charge goes from +1 to 0, then −1, then −2. (+1/0) lies 0.67 eV above the valence-band top and 1.29 eV below the conduction-band bottom. (0/−1) lies 1.13 eV above the valence-band top and 0.83 eV below the conduction-band bottom. (−1/−2) lies 1.65 eV above the valence-band top and 0.31 eV below the conduction-band bottom.", "Counting from the valence-band top, the study from r²SCAN's energies, in the same gap, has (+1/0) at 0.83 eV; (0/−1) at 1.17 eV; (−1/−2) at 1.76 eV.", "At a charge of −2, it has 6 P at 2.48 to 2.99 Å and 4 B at 2.74 Å, where B had 4 P at 1.96 Å, and lies 0.9 Å off the site, and 2 P atoms have moved 0.9 Å away from the defect's site, and two P have formed a bond of 2.49 Å. At a charge of −1, with one unpaired electron and 56% of the atoms' spin on three P and two B, it has 5 P at 2.42 to 2.95 Å and 4 B at 2.74 Å, where B had 4 P at 1.96 Å, and lies 0.9 Å off the site, and 2 P atoms have moved 0.8 Å away from the defect's site, and two P have formed a bond of 2.50 Å. At a charge of 0, it has 4 P at 2.36 to 2.65 Å and 4 B at 2.73 Å, where B had 4 P at 1.96 Å, and lies 0.9 Å off the site, and 2 P atoms have moved 0.8 Å away from the defect's site, and two P have formed a bond of 2.52 Å. At a charge of +1, with one unpaired electron and 43% of the atoms' spin on two P, it has 5 P at 2.38 to 2.89 Å and 4 B at 2.70 to 2.77 Å, where B had 4 P at 1.96 Å, and lies 0.9 Å off the site, and 2 P atoms have moved 0.8 Å away from the defect's site, and two P have formed a bond of 2.50 Å.", "The defect's own relaxation in HSE06 gained 0.01 eV at +4, 0.01 eV at +3, 0.02 eV at +2, 0.12 eV at +1, 0.00 eV at 0, 0.01 eV at −1 and 0.01 eV at −2.", "At a charge of −1 the defect can capture a hole from the valence-band top, which frees 1.13 eV. The atoms then move, by 1.1 amu^½ Å in mass-weighted distance, and give 0.24 eV to phonons. By the forces that set off that motion, the phonons' mean energy is 53 meV. Any error in HSE06's gap passes into these energies. This hybrid's light, as it's calculated here, wasn't checked against measurement. In r²SCAN a larger supercell with four k-points makes the relaxation energy 71% lower. If the defect's level is nearly degenerate, those four can hide a real Jahn–Teller distortion, and that cell's value may itself be too low. Neither cell's value is known to be right. This capture's own is the first cell's, so it and the distance, Huang–Rhys factor, barrier and emission that go with it can't be trusted. The zero-phonon line doesn't depend on it."], "on DD-RSH-CAM": ["Our DFT code then relaxed the perfect cell and twelve of the defect's structures in DD-RSH-CAM, on the same lattice. The perfect cell's atoms hardly moved. The valence-band top is the perfect cell's highest level, moved by DD-RSH-CAM's step from its k-point to the true top, and the gap of 2.0 eV is DD-RSH-CAM's by our DFT code. DD-RSH-CAM's share of exact exchange falls from 100% at short range to 11% at long range, which is the inverse of the crystal's electronic permittivity, and is half way between at 0.3 Å.", "At each structure's end our DFT code searched for a lower electronic state, with the net spin free. The atoms were held in that search, so it can miss a state that is lower only once they have moved. For the states that count it found none more than 0.03 eV lower.", "At a charge of +1 the defect was also relaxed from the structure and spin that it has in HSE06, which gave a lower state than it had until then. Last, this hybrid relaxed the defect straight from each supplied structure. At +1 that gave no clearly lower state that is counted.", "With r²SCAN, VASP also relaxed the states that are stable or nearly so in a larger supercell, of 128 atoms whose images lie 12.8 Å apart, and corrected them likewise. That changed their energies by +0.54 eV at +2, +0.37 eV at +1, +0.67 eV at 0, +0.32 eV at −1 and −0.04 eV at −2. In that cell they and the perfect crystal were last relaxed with four k-points in place of one, which by itself changed their energies by up to 0.22 eV. One more state was run in that cell, but at a charge of +3, a carrier that was held in the first cell didn't stay localised there by our test, which can be too strict, so its energy is less sure. DD-RSH-CAM wasn't run in that cell, and its energies at those charges are given the same changes. A still larger cell might move a level by up to as much again, either way. Any other charge takes the change of the nearest one that was repeated, or of that one's earlier structure where the larger cell chose another.", "As the Fermi level rises through the gap, the defect's charge goes from +1 to 0, then −1, then −2. (+1/0) lies 0.74 eV above the valence-band top and 1.21 eV below the conduction-band bottom. (0/−1) lies 1.14 eV above the valence-band top and 0.81 eV below the conduction-band bottom. (−1/−2) lies 1.65 eV above the valence-band top and 0.30 eV below the conduction-band bottom.", "Counting from the valence-band top, the study from r²SCAN's energies, in HSE06's gap of 2.0 eV, has (+1/0) at 0.83 eV; (0/−1) at 1.17 eV; (−1/−2) at 1.76 eV. That puts (+1/0) 1.13 eV, (0/−1) 0.79 eV and (−1/−2) 0.20 eV below HSE06's conduction-band bottom.", "At a charge of −2, it has 6 P at 2.48 to 2.97 Å and 4 B at 2.73 Å, where B had 4 P at 1.96 Å, and lies 0.9 Å off the site, and 2 P atoms have moved 0.9 Å away from the defect's site, and two P have formed a bond of 2.49 Å. At a charge of −1, with one unpaired electron and 55% of the atoms' spin on three P and two B, it has 6 P at 2.42 to 2.95 Å and 4 B at 2.73 Å, where B had 4 P at 1.96 Å, and lies 0.9 Å off the site, and 2 P atoms have moved 0.8 Å away from the defect's site, and two P have formed a bond of 2.50 Å. At a charge of 0, it has 4 P at 2.36 to 2.65 Å and 4 B at 2.73 Å, where B had 4 P at 1.96 Å, and lies 0.9 Å off the site, and 2 P atoms have moved 0.8 Å away from the defect's site, and two P have formed a bond of 2.51 Å. At a charge of +1, with one unpaired electron and 32% of the atoms' spin on one P, it has 4 P at 2.45 to 2.70 Å and 3 B at 2.69 to 2.81 Å, where B had 4 P at 1.96 Å, and lies 0.7 Å off the site.", "The defect's own relaxation in DD-RSH-CAM gained 0.01 eV at +4, 0.00 eV at +3, 0.02 eV at +2, 0.01 eV at +1, 0.01 eV at 0, 0.00 eV at −1 and 0.00 eV at −2.", "At a charge of −1 the defect can capture a hole from the valence-band top, which frees 1.14 eV. The atoms then move, by 1.1 amu^½ Å in mass-weighted distance, and give 0.24 eV to phonons. By the forces that set off that motion, the phonons' mean energy is 53 meV. Any error in DD-RSH-CAM's gap passes into these energies. This hybrid's light, as it's calculated here, wasn't checked against measurement. In r²SCAN a larger supercell with four k-points makes the relaxation energy 71% lower. If the defect's level is nearly degenerate, those four can hide a real Jahn–Teller distortion, and that cell's value may itself be too low. Neither cell's value is known to be right. This capture's own is the first cell's, so it and the distance, Huang–Rhys factor, barrier and emission that go with it can't be trusted. The zero-phonon line doesn't depend on it.", "The search can miss holes that are trapped on separate anions, and the hybrid was given a further start for them only where its notes say so, on one choice of atoms. So a state with several holes may lie lower than any here, by some tenths of an eV or more, which would move or add levels on the valence band's side."]}, "run_times": ["HSE06 single point, with a search for lower states, in our DFT code, 2 runs (54 atoms): 25 to 39 s each on 8 vCPUs (AMD EPYC, Intel Xeon).", "HSE06 relaxation, with a search for lower states, in our DFT code, 13 runs (54 atoms): 28 to 453 s each on 8 vCPUs (AMD EPYC, Intel Xeon).", "HSE06 band edges of the host in our DFT code (2 atoms): 4 s on 16 vCPUs (AMD EPYC).", "DD-RSH-CAM single point, with a search for lower states, in our DFT code, 2 runs (54 atoms): 31 to 41 s each on 8 vCPUs (AMD EPYC).", "DD-RSH-CAM relaxation, with a search for lower states, in our DFT code, 13 runs (54 atoms): 19 to 770 s each on 8 vCPUs (AMD EPYC, Intel Xeon).", "DD-RSH-CAM band edges of the host in our DFT code (2 atoms): 5 s on 16 vCPUs (AMD EPYC).", "HSE06 single point of a reference in our DFT code, 2 runs (1 to 12 atoms): 9 to 18 s each on 8 vCPUs (AMD EPYC).", "r²SCAN single point, with a search for lower states, in our DFT code, 5 runs (54 atoms): 16 to 60 s each on 8 vCPUs (AMD EPYC, Intel Xeon).", "r²SCAN single point of a reference in our DFT code, 2 runs (1 to 12 atoms): 3 to 4 s each on 8 vCPUs (AMD EPYC).", "G₀W₀ of the host in our DFT code (2 atoms): 12 s on 16 vCPUs (Intel Xeon).", "G₀W₀ of a doped supercell in our DFT code, 2 runs (54 atoms): 18 to 21 s each on 16 vCPUs (AMD EPYC, Intel Xeon)."]}